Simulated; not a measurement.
{"formula": "RuP3", "space_group": "P-1", "property": "doping limits", "method": {"name": "r²SCAN supercells of the charged native defects, at one k-point, corrected for their size, and set against HSE06's band edges", "program": "VASP 6.6.1, with our DFT code for the band edges and the permittivity, and pydefect 0.10.1 for the correction", "known_error": "Where two crystals' limits differed by 0.75 eV or more, the one with the lower value had reached the higher measured carrier density in 26 of 26 p-type pairs, mostly against three oxides, and 36 of 47 n-type ones, and in wide gaps the limits can be too hopeful by 0.7 eV or more."}, "notes": ["A limit is the Fermi level at which the first of these native defects costs nothing, and says nothing of whether a dopant dissolves or is shallow.", "The remaining notes are on the crystal's structure and ground state.", "The gap in r²SCAN is typically 20 to 30% too narrow, by our tests."], "structure": {"cell": {"a": 5.895, "b": 5.953, "c": 8.118, "alpha": 68.66, "beta": 70.26, "gamma": 72.78}, "sites": [["Ru", "2i", 0.2232, 0.3664, 0.0437], ["Ru", "2i", 0.2726, 0.0699, 0.6278], ["P", "2i", 0.1604, 0.7815, 0.3424], ["P", "2i", 0.1774, 0.6619, 0.7658], ["P", "2i", 0.1825, 0.0519, 0.9409], ["P", "2i", 0.3068, 0.4713, 0.5521], ["P", "2i", 0.3297, 0.0814, 0.3195], ["P", "2i", 0.3476, 0.6832, 0.0855]], "relaxed_in": "r²SCAN", "starting_structure": "a calculated one from the Materials Project"}, "values": {"host_band_gap_eV": 1.93, "p_type_limit_above_valence_band_eV": -0.32, "n_type_limit_below_conduction_band_eV": -0.67, "growth_for_these_limits": "the best for each doping"}, "ground_state": {"method": "r²SCAN", "program": "our DFT code", "energy_above_hull_meV_per_atom": 0, "magnetic_order": "none"}, "notes_on_the_results": {"notes": ["The limits are from vacancies of Ru and P; interstitial Ru and P; the antisites Ru on P and P on Ru. Of the sites of P, only three were calculated. Net charges are in brackets, with any spin. The elements' usual charges are no guide here, so each is taken with its electrons paired at growing charges of both signs, up to one that is too great for it, and beyond 4 only as far as its ions' full charges lead. Unpaired electrons are tried where one of those states has a level for them. A listed state needn't be the defect's stable one anywhere in the gap, and at a high charge may include carriers that the host traps beside it. A defect that rebuilds its bonds in a way that wasn't calculated may cost less, which would make a limit too hopeful. The supercell has 64 atoms, and its images lie 9.5 Å apart. There, at one mean-value k-point, away from Γ, VASP relaxed 143 defect structures with PBEsol, and then, with r²SCAN, each defect's best at each charge that it held. A relaxation stops, often at its first step in the second functional, once it is predicted to gain under 4 meV more in the first or 8 meV in the second, and that gain is counted. One that runs out of steps may have up to 50 meV left. The size correction (after Kumagai and Oba) uses a static permittivity of 20 to 21 by axis.", "Aligned by the mean electrostatic potential, HSE06's valence-band top lies 0.57 eV below r²SCAN's, and its conduction-band bottom 0.18 eV above r²SCAN's, whose gap is 1.17 eV with the supercell's settings. The chemical potentials are bounded by the crystal's competing phases, calculated in our DFT code with r²SCAN at 0 K. Any lower form of its own formula is ignored.", "p-type limit: −0.32 eV, counted from the valence-band top into the gap, and so inside the band. Only with the Fermi level there would P on Ru (3+) cost nothing. This is in the growth that favours p-type doping most, with chemical potentials, counted from the elements at 0 K, of −1.37 eV for Ru and −0.35 eV for P, in equilibrium with solid RuP₂ from the Materials Project.", "In that growth, with the Fermi level at the valence-band top, the formation energies, in the order in which the donors would pin it, are 0.97 eV for P on Ru (3+), 1.63 eV for interstitial P (3+), 2.11 eV for Ru on P (3+), 1.52 eV for interstitial Ru (2+), 2.13 eV for P on Ru (2+, spin 1/2), 2.25 eV for Ru on P (2+, spin 1/2), 2.35 eV for interstitial P (2+, spin 1/2), 4.71 eV for the Ru vacancy (4+), 4.22 eV for the Ru vacancy (3+, spin 1/2), 3.85 eV for the Ru vacancy (2+), 2.15 eV for P on Ru (+), 2.22 eV for the P vacancy (+), 2.59 eV for interstitial Ru (+, spin 1/2), 2.80 eV for Ru on P (+), 3.18 eV for interstitial P (+) and 3.74 eV for the Ru vacancy (+, spin 1/2). Where a defect costs more at a greater charge, by these energies it never takes that charge with the Fermi level in the gap. P on Ru (3+) has 5 P at 2.27 to 2.52 Å, where Ru had 6 P at 2.34 to 2.42 Å and 1 Ru at 2.81 Å (of which 1 Ru is now 3.02 Å away and 1 P is now 2.88 Å away), and lies 0.3 Å off the site.", "n-type limit: −0.67 eV, counted from the conduction-band bottom into the gap, and so inside the band. Only with the Fermi level there would the P vacancy (4−, spin 1/2) cost nothing. This is in the growth that favours n-type doping most, with chemical potentials, counted from the elements at 0 K, of −1.75 eV for Ru and −0.22 eV for P, in equilibrium with solid RuP₄ from the Materials Project.", "In that growth, with the Fermi level at the conduction-band bottom, the formation energies, in the order in which the acceptors would pin it, are 2.70 eV for the P vacancy (4−, spin 1/2), 2.79 eV for the Ru vacancy (4−), 2.20 eV for the P vacancy (3−, spin 1), 2.23 eV for Ru on P (3−), 2.30 eV for the Ru vacancy (3−, spin 1/2), 2.10 eV for the P vacancy (2−, spin 1/2), 2.12 eV for the Ru vacancy (2−), 2.44 eV for Ru on P (2−, spin 1/2), 3.11 eV for interstitial Ru (2−), 6.22 eV for interstitial Ru (4−), 6.48 eV for interstitial P (3−), 2.33 eV for P on Ru (−), 2.36 eV for the P vacancy (−), 2.51 eV for the Ru vacancy (−, spin 1/2), 2.85 eV for Ru on P (−), 3.54 eV for interstitial Ru (−, spin 1/2) and 3.73 eV for interstitial P (−). Where a defect costs more at a greater charge, by these energies it never takes that charge with the Fermi level in the gap. Around the P vacancy (4−, spin 1/2), its nearest P (at first 2.21 Å away) moves about 0.2 Å inwards, and its 3 nearest Ru (at first 2.37 to 2.42 Å away) move about 0.15 Å outwards.", "The P vacancy (3+), the P vacancy (2+), interstitial Ru (4+), interstitial Ru (3+), Ru on P (5+) and Ru on P (4+) are left out, since each doesn't hold that charge here, and takes electrons from the valence band or from distant atoms. Interstitial Ru (3−), interstitial P (2−), P on Ru (3−) and P on Ru (2−) are left out, since each doesn't hold that charge here, and gives electrons to the conduction band or to distant atoms. Whether a defect holds a charge was tested only in PBEsol or r²SCAN, so a state that is left out might be held with the Fermi level between r²SCAN's band edge and HSE06's. Both limits lie beyond r²SCAN's own band edges, so such a state could pin the Fermi level sooner. A hole or an electron in a wide orbital that is made of a band's own states is taken to move with that band's edge from r²SCAN to HSE06. The formation energies above include that change, which is 1.15 eV for the Ru vacancy (2+), 2.29 eV for the Ru vacancy (4+), 0.57 eV for the Ru vacancy (+, spin 1/2), 1.72 eV for the Ru vacancy (3+, spin 1/2), 0.57 eV for P on Ru (2+, spin 1/2), 0.36 eV for the Ru vacancy (4−), 0.18 eV for the Ru vacancy (3−, spin 1/2), 0.18 eV for the P vacancy (3−, spin 1), 0.55 eV for the P vacancy (4−, spin 1/2), 0.73 eV for interstitial Ru (4−) and 0.36 eV for interstitial P (3−)."]}, "run_times": {"this_property": ["Our DFT code, r²SCAN single point (16 atoms, 48 k-points): 12 s on 4 vCPUs (AMD EPYC).", "Our DFT code, HSE06 single point with band energies (16 atoms, 75 k-points, bands at 5 k-points): 6.0 min on 16 vCPUs (AMD EPYC).", "Our DFT code, r²SCAN single point with band energies (16 atoms, 75 k-points, bands at 4 k-points): 7 s on 16 vCPUs (AMD EPYC).", "Our DFT code, r²SCAN DFPT Γ-point phonons, permittivity and Born charges with their ground state (16 atoms, 112 k-points, further k-points of its own for the field's response): 2.4 min on 16 vCPUs (AMD EPYC).", "pydefect, finite-size charge corrections, 181 runs: 2 to 4 s each on 4 vCPUs, summing to 7.1 min.", "Its runs, timed or not, include those on the perfect crystal, and any on an element, but not those behind its hull of competing phases."]}}